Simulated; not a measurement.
{"formula": "Na4NiMn3S8", "space_group": "R-3m", "property": "plasma frequency and Fermi velocity", "method": {"name": "r²SCAN", "program": "The DFT code and BoltzTraP2 26.3.1", "known_error": "In our tests on 28 metals, its plasma frequencies missed the measured ones by 13% in the median and were mostly too high, most of all in the magnets Fe and FeSn, at 1.7 and 2.6 times the measured."}, "notes": ["BoltzTraP2 interpolated the bands from 85 irreducible k-points. The sums over the Fermi surface are at 300 K, without spin–orbit coupling. The plasma frequency is Drude's, unscreened. All electrons are taken to have one mean free path λ, which isn't calculated. Correlations that make electrons heavier are left out.", "These are the figures of the magnetic order that is given, and can change much with that order.", "The remaining notes are on the crystal's structure and ground state.", "Without a U, r²SCAN can turn an insulating sulfide or selenide with moments into a metal, as r²SCAN did GaV₄S₈ in our tests, though most such metals had no gap in HSE06 either.", "r²SCAN can give a metal moments that are too large, or that the real one lacks, and can choose the wrong order."], "values": {"plasma_frequency_eV": 1.77, "rms_fermi_velocity_1e5_m_per_s": 2.92, "resistivity_times_mean_free_path_1e-16_ohm_m2": 49.0, "lowest_plasma_frequency_eV": 1.0, "highest_plasma_frequency_eV": 2.05, "resistivity_times_mean_free_path_along_best_axis_1e-16_ohm_m2": 37.2, "resistivity_times_mean_free_path_along_worst_axis_1e-16_ohm_m2": 134, "spin_polarisation_of_current_percent": 100}, "structure": {"cell": {"a": 7.15, "c": 19.444}, "sites": [["Na", "3a", 0, 0, 0], ["Na", "9e", 0.5, 0, 0], ["Ni", "3b", 0, 0, 0.5], ["Mn", "9d", 0.5, 0, 0.5], ["S", "6c", 0, 0, 0.2377], ["S", "18h", 0.1648, 0.8352, 0.1012]], "relaxed_in": "r²SCAN", "starting_structure": "a calculated one from the Alexandria database"}, "ground_state": {"method": "r²SCAN", "program": "dft", "energy_above_hull_meV_per_atom": 25, "magnetic_order": "ferrimagnetic"}, "notes_on_the_results": {"notes": ["The plasma frequency is 2.05 eV in the ab plane and 1.00 along c, with a root mean square of 1.77.", "The resistivity times λ is 37.2 × 10⁻¹⁶ Ω m² in the ab plane and 134 along c, with a harmonic mean of 49.0.", "The mean plasma frequency is 1.77 eV for the majority spin and 0.03 eV for the minority spin, which add in squares. In these sums the two spins have 0.25 and 0.00 states per eV and atom. With one relaxation time, the current's spin polarisation is 100%, in favour of the majority spin."]}, "run_times": {"this_property": ["r²SCAN single point with band energies, 3 runs (16 atoms, 800 k-points, spin-polarised): from 17 s (bands at 85 k-points) to 45 s (bands at 40 k-points) on 16 vCPUs, summing to 92 s.", "BoltzTraP2, band interpolation and Boltzmann transport, 2 runs (16 atoms, 7 bands): 2 s (40 irreducible k-points) and 2 s (85 irreducible k-points) on 4 vCPUs (AMD EPYC).", "Together these used 25 vCPU-minutes."]}}